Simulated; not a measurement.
{"material": "amorphous As₃₀Se₃₉S₃₁", "family": "infrared chalcogenide glasses", "design": {"base": "S", "second": "Se", "second_percent": 39, "third": "As", "third_percent": 30, "fourth": null, "fourth_percent": 0}, "nominal_atomic_percent": {"As": 30.0, "S": 31.0, "Se": 39.0}, "method": "One cell of this glass, which learned potentials quenched from the melt and DFT then relaxed. One cell's values scatter about the glass's. The melts were cooled under a load, which was chosen to bring six trial glasses near their measured densities. So fast a quench leaves more disorder than a real glass has, and the composition may really crystallise or unmix. VASP then calculated the cells in r²SCAN+rVV10 at one k-point, without spin. A cell counts as relaxed if no force is over 0.15 eV/Å. A learned potential proposes how the ions follow a strain or a field, and directions in which it slides are pinned. That can leave one cell's modulus a fifth too high. The moduli are Voigt's averages, an upper bound. Neighbours are counted within 0.4 Å of the sum of their covalent radii but not across four-membered rings, and their means are over the atoms. The mean bond length averages each kind of bond's median. The formation energy is from the elements' crystals and molecules, whose runs had their own cutoff and k-meshes, with no correction. The electrons' responses are plain r²SCAN's. The spectrum is of independent electrons on a finer mesh, with the empty bands raised by HSE06's shift. Tauc's line is fitted where α is 100,000 to 400,000 per cm. The index is at 1550 nm, from that spectrum alone. The index leaves out the defects' absorption, below the Tauc gap or under 0.25 eV in r²SCAN. A nearly gapless cell's index can be a fifth from the others'.", "check_against_measurements": {"summary": "Against measurements on chalcogenide films and glasses, this method's mean error, and its root-mean-square error in a change, were: density 3% low and 4% (32 cases, and 1 with no value); Young's modulus 14% low and 20% (32 cases); index 7% high and 11% (18 cases); dielectric constant κ 4% high and 24% (8 cases, and 2 with no value); Tauc gap 22% low and 29% (27 cases). Over amorphous materials of all sorts, they were 1% high and 2% for 50 bond lengths, and 1% high and 13% for 53 coordination numbers. Between like materials the Tauc gap did no better than predicting no change. There were too few cases to judge dielectric constant κ. No formation energy or thermal conductivity was compared.", "properties": {"density": {"bar": "met", "least_change_taken_as_resolved": "10%"}, "Young's modulus": {"bar": "missed, with an error in a change of 20%, against a bar of 13% and 44% for predicting no change", "least_change_taken_as_resolved": "22%"}, "refractive index": {"bar": "missed, with an error in a change of 11%, against a bar of 3.5% and 22% for predicting no change", "least_change_taken_as_resolved": "13%"}, "mean bond length": {"bar": "missed, with an error in a change of 2.7% among films, against a bar of 2% and 22% for predicting no change", "least_change_taken_as_resolved": "4%"}, "mean coordination number": {"bar": "missed, with an error in a change of 13% (15% among films), against a bar of 10% and 69% for predicting no change", "least_change_taken_as_resolved": "17%"}}, "failed": {"Tauc gap, between like materials": "an error in a change of 29%, against a bar of 9% and 24% for predicting no change"}}, "atoms_in_the_cell": {"As": 30, "S": 31, "Se": 39}, "density_g_per_cm3": 3.866, "youngs_modulus_gpa": 13.842, "mean_coordination": 2.3, "mean_bond_length_angstrom": 2.335, "formation_energy_ev_per_atom": -0.016, "static_dielectric_constant": 9.517, "refractive_index": 2.652, "tauc_gap_ev": 1.648, "bulk_modulus_gpa": 12.686, "shear_modulus_gpa": 5.251, "electronic_dielectric_constant": 6.833, "hse06_gap_between_levels_at_gamma_ev": 1.922, "failures": [], "structure_from_the_learned_potential": {"cubic_cell_side_angstrom": 14.062, "positions_angstrom": {"As": [[0.269, 7.125, 10.13], [6.637, 4.488, 13.293], [6.258, 12.093, 6.81], [12.264, 2.001, 7.326], [10.543, 10.683, 4.933], [7.806, 12.094, 2.253], [6.471, 11.937, 10.346], [3.268, 13.304, 11.553], [5.662, 9.101, 13.37], [1.001, 2.11, 0.355], [10.027, 12.809, 11.982], [9.661, 8.119, 2.873], [13.59, 9.404, 3.041], [13.916, 5.362, 13.122], [3.686, 1.094, 8.143], [8.106, 2.443, 1.496], [8.385, 7.007, 9.191], [13.512, 13.453, 2.008], [1.27, 10.044, 6.51], [11.489, 5.164, 6.09], [2.903, 11.702, 4.276], [1.061, 4.974, 2.811], [5.218, 2.219, 11.408], [2.855, 6.288, 5.248], [10.297, 13.519, 7.052], [5.091, 12.423, 0.873], [11.374, 8.078, 8.648], [7.375, 4.411, 6.429], [9.984, 4.715, 2.96], [13.115, 8.701, 13.846]], "S": [[5.901, 10.874, 2.346], [4.634, 4.236, 12.183], [13.608, 3.606, 11.675], [1.428, 0.458, 1.861], [7.187, 12.885, 0.186], [1.494, 6.278, 11.838], [9.597, 7.663, 7.358], [10.934, 1.755, 10.613], [12.97, 13.497, 13.858], [7.891, 10.671, 7.415], [8.457, 6.306, 3.528], [2.072, 0.304, 6.775], [9.927, 7.76, 10.571], [8.003, 10.528, 9.49], [3.512, 10.329, 5.967], [10.01, 1.699, 7.173], [0.479, 10.469, 1.406], [0.753, 11.634, 4.936], [8.613, 9.578, 4.245], [8.777, 2.938, 3.65], [13.097, 6.522, 5.336], [5.876, 7.483, 11.737], [1.962, 12.102, 12.944], [6.186, 6.362, 6.57], [6.996, 13.899, 3.449], [12.259, 1.215, 2.626], [11.179, 9.965, 14.041], [1.939, 8.397, 9.245], [11.673, 10.812, 3.012], [5.313, 8.346, 9.964], [12.84, 7.627, 1.715]], "Se": [[1.267, 0.3, 10.697], [11.997, 6.672, 12.673], [4.814, 11.717, 8.662], [0.364, 5.381, 8.457], [2.211, 2.204, 9.728], [6.427, 7.514, 0.922], [12.613, 3.236, 5.243], [11.737, 2.648, 12.451], [0.994, 11.674, 8.331], [4.087, 3.334, 7.254], [10.841, 10.506, 11.923], [10.762, 13.712, 0.01], [12.669, 13.789, 6.64], [2.184, 4.033, 4.737], [5.654, 2.983, 5.539], [2.406, 10.026, 12.286], [9.52, 4.227, 0.617], [11.431, 10.59, 8.644], [12.985, 2.932, 1.438], [5.19, 6.601, 4.623], [4.998, 0.177, 2.528], [3.383, 8.993, 0.09], [12.096, 4.981, 8.51], [7.413, 0.02, 9.78], [7.465, 2.399, 12.294], [9.055, 4.685, 9.499], [8.641, 8.425, 0.671], [3.756, 7.156, 8.968], [2.321, 7.076, 3.048], [2.437, 3.906, 1.114], [13.534, 10.634, 9.739], [9.742, 13.016, 4.706], [11.691, 13.733, 10.495], [12.458, 8.501, 6.118], [3.437, 14.0, 5.019], [5.999, 3.613, 1.393], [4.056, 0.867, 13.139], [7.062, 0.211, 7.445], [7.03, 3.79, 8.726]]}}, "structure_relaxed_by_dft": {"cubic_cell_side_angstrom": 13.95, "positions_angstrom": {"As": [[0.27, 6.987, 9.796], [6.698, 4.359, 13.143], [6.28, 11.88, 6.691], [12.531, 1.558, 7.568], [10.35, 10.657, 4.901], [7.605, 11.983, 2.181], [6.507, 12.032, 10.233], [3.039, 13.27, 11.492], [5.498, 9.036, 13.088], [0.768, 2.122, 0.297], [9.769, 12.757, 11.953], [9.448, 8.085, 2.749], [13.461, 9.237, 3.141], [13.556, 5.326, 12.924], [3.828, 1.275, 8.171], [7.945, 2.357, 1.577], [9.01, 6.76, 10.075], [13.141, 13.665, 2.239], [1.153, 10.087, 6.511], [12.043, 4.339, 5.757], [2.888, 11.732, 4.268], [1.204, 5.178, 2.458], [5.209, 1.997, 11.446], [2.9, 6.441, 5.051], [10.128, 13.408, 6.926], [4.726, 12.282, 1.1], [11.651, 7.906, 7.812], [7.432, 4.647, 6.534], [9.761, 4.717, 2.966], [13.02, 9.172, 13.884]], "S": [[5.716, 10.802, 2.539], [4.729, 4.12, 11.947], [13.306, 3.687, 11.429], [1.229, 0.649, 1.998], [6.748, 12.713, 0.188], [1.249, 6.353, 11.771], [9.409, 7.539, 7.966], [10.772, 1.628, 10.515], [12.682, 13.428, 13.941], [7.86, 10.461, 7.413], [8.161, 6.306, 3.297], [2.15, 0.252, 7.045], [11.167, 7.155, 10.662], [8.003, 10.518, 9.51], [3.345, 10.179, 5.887], [10.28, 1.714, 7.023], [0.348, 10.443, 1.43], [0.704, 11.649, 4.857], [8.441, 9.533, 4.2], [8.56, 2.962, 3.727], [13.241, 6.172, 5.123], [5.69, 7.313, 11.599], [1.63, 11.996, 12.689], [6.247, 6.612, 6.509], [6.888, 13.853, 3.439], [11.872, 1.579, 2.577], [10.923, 10.161, 0.141], [1.986, 8.249, 9.047], [11.613, 10.648, 3.044], [5.383, 8.125, 9.737], [12.777, 7.641, 1.578]], "Se": [[1.166, 0.543, 10.551], [11.429, 6.656, 12.793], [4.834, 11.721, 8.595], [0.545, 5.067, 8.349], [2.388, 2.386, 9.809], [6.299, 7.531, 0.813], [13.72, 2.645, 5.724], [11.532, 2.598, 12.325], [1.085, 11.571, 8.432], [3.987, 3.475, 7.099], [10.398, 10.382, 11.962], [10.469, 13.686, 0.113], [12.54, 13.23, 6.816], [2.35, 4.179, 4.312], [5.767, 3.187, 5.57], [2.231, 9.968, 12.036], [9.459, 4.064, 0.651], [11.523, 10.309, 8.217], [12.866, 3.241, 1.498], [5.243, 6.739, 4.561], [4.86, 0.282, 2.622], [3.23, 8.981, 13.927], [12.16, 4.671, 8.201], [7.53, 0.133, 9.468], [7.464, 2.169, 12.348], [9.122, 4.37, 9.704], [8.479, 8.528, 0.566], [3.801, 7.006, 8.703], [2.521, 7.261, 2.811], [2.327, 3.966, 0.638], [13.389, 10.386, 9.65], [9.749, 12.962, 4.511], [11.547, 13.493, 10.525], [11.537, 7.546, 5.365], [3.374, 0.04, 5.122], [5.892, 3.624, 1.366], [3.818, 0.849, 13.178], [7.068, 0.165, 7.134], [6.925, 4.276, 8.883]]}}, "run_times": ["melt and quench on a learned NEP in LAMMPS, and an anneal on PET-MAD-S 1.6, 6 runs (100 atoms): 839 to 1,032 s each on 4 vCPUs (AMD EPYC, Intel Xeon).", "r²SCAN+rVV10 relaxation in VASP, 6 runs (100 atoms): 621 to 4,978 s each on 16 vCPUs (AMD EPYC).", "r²SCAN response to a field in VASP, 2 runs (100 atoms): 971 to 1,330 s each on 16 vCPUs (Intel Xeon).", "r²SCAN+rVV10 force constants in VASP, 2 runs (100 atoms): 490 to 844 s each on 16 vCPUs (AMD EPYC).", "r²SCAN+rVV10 elastic constants in VASP, 6 runs (100 atoms): 1,010 to 1,518 s each on 16 vCPUs (AMD EPYC, Intel Xeon).", "HSE06 levels in VASP, 4 runs (100 atoms): 166 to 1,661 s each on 16 vCPUs (AMD EPYC, Intel Xeon).", "r²SCAN optical spectrum in VASP, 4 runs (100 atoms): 627 to 1,288 s each on 16 vCPUs (AMD EPYC, Intel Xeon).", "r²SCAN response to a field in VASP, with no result, 2 runs: 72 to 88 s each on 16 vCPUs (Intel Xeon)."]}